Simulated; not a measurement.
{"formula": "LaGaBr4", "space_group": "C2/m", "property": "refractive index and optical absorption", "method": {"name": "r²SCAN+rVV10 by independent particles, moved to HSE06's gap, without excitons, local fields, phonons or spin–orbit coupling", "program": "dft", "known_error": "In our tests on 54 crystals with direct gaps over 1.2 eV, it missed the refractive index measured below the gap by 3% on average, while Abbe numbers were about a quarter too high, and absorption near the edge was often only half the measured."}, "notes": ["Local fields would lower the index and the absorption most for light polarised perpendicular to its layers. In our tests on four layered semiconductors, that index less the one within the layers was 0.2 to 0.6 too high, so a large birefringence may be half the real one, and a small one many times too small or of the wrong sign. r²SCAN+rVV10 misplaces the f levels of La, so the transitions from or to them are unreliable.", "The onsets share the error of HSE06's gap. In our tests on 31 oxides and halides of Zn, Cd, Ga, In, Ge, Sn or Sb, HSE06's gap was nearly always narrower than the measured one, by 0.55 eV on average.", "Coordinates of k are in the reciprocal axes of the conventional cell.", "The remaining notes are on the crystal's structure and ground state.", "The gap of a halide in r²SCAN+rVV10 is typically 25 to 35% too narrow, by our tests."], "structure": {"cell": {"a": 12.182, "b": 4.52, "c": 7.889, "beta": 102.74}, "sites": [["La", "2a", 0, 0, 0], ["Ga", "2d", 0, 0.5, 0.5], ["Br", "4i", 0.127, 0, 0.3552], ["Br", "4i", 0.37, 0, 0.1081]], "relaxed_in": "r²SCAN+rVV10", "starting_structure": "a calculated one from the Alexandria database"}, "values": {"refractive_index_at_long_wavelengths": 2.01, "electronic_permittivity": 4.06, "refractive_index_at_589_nm": 2.1, "refractive_index_at_589_nm_by_polarisation": {"perpendicular to the bc plane": 2.0, "along b": 2.11, "along c": 2.19}, "birefringence_at_long_wavelengths": 0.155, "birefringence_at_589_nm": 0.191, "abbe_number": 16, "onset_of_direct_absorption_at_1_per_μm_eV": 3.54, "onset_above_band_gap_eV": 0.35, "onset_of_direct_absorption_at_10_per_μm_eV": 4.23, "direct_absorption_at_589_nm_per_μm": 0, "efficiency_of_an_ideal_solar_cell_0.5_μm_thick_by_direct_absorption_percent": 1.2}, "ground_state": {"method": "r²SCAN+rVV10", "program": "dft", "energy_above_hull_meV_per_atom": 144, "magnetic_order": "none"}, "notes_on_the_results": {"notes": ["Every transition is moved up by 0.47 eV, which makes the least direct gap 3.33 eV, as in HSE06. The band gap in HSE06 is 3.19 eV, and without phonons nothing is absorbed between the two.", "The transition across r²SCAN+rVV10's least direct gap, at the zone-boundary point k = (1, 0, −0.5), is weak: its Kane energy 2|p|²/m is 0.08 eV, as a mean over polarisations. The first transition at that point whose mean Kane energy is 1 eV or more lies 1.18 eV higher.", "Some polarisation reaches 1 per μm at 3.44 eV, and at 3.81 eV all of them do, a spread of 0.36 eV. The first polarisation lies at 11° from a and the last at 45° from a, 56° apart.", "Up to 10 eV, the mean ε₂, smoothed by 0.1 eV, has peaks of 3.8 at 4.6 eV, 6.9 at 5.9 eV and 4.7 at 8.2 eV.", "Sunlight (AM1.5G) offers 1.1 mA/cm² above the band gap of 3.19 eV, of which a film 500 nm thick on a mirror, with no reflection at its front, absorbs 0.5 by direct transitions. With only the radiative loss of a perfect absorber with that gap, a film's efficiency would be 1.2%."]}, "run_times": {"this_property": ["HSE06 single point with band energies (6 atoms, 50 k-points, bands at 6 k-points): 22 s on 16 vCPUs (Intel Xeon).", "r²SCAN+rVV10 single point with independent-particle optics (6 atoms, 72 k-points, 36-point k-mesh for the optics, 75 bands, k·p interpolation between the k-points): 64 s on 4 vCPUs (Intel Xeon).", "r²SCAN+rVV10 single point with independent-particle optics (6 atoms, 72 k-points, 1 k-point for the optics, 28 empty bands): 29 s on 4 vCPUs (Intel Xeon).", "Together these used 12 vCPU-minutes."]}}